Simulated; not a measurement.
{"formula": "ZnGeO3", "space_group": "R-3", "property": "point defect", "of": {"defect": "Sb on Ge's site"}, "method": {"name": "DD-RSH-CAM supercell at one k-point, with the atoms held where r²SCAN left them after a search in PBEsol, and corrected for its size", "program": "VASP 6.6.1, with our DFT code for the band gap and the permittivities, and pydefect 0.10.1 for the correction", "known_error": "Seventeen donors' levels were 0.19 eV from measured ones on average, but the six deeper than 0.1 eV were 0.4 off and the worst 1.7."}, "notes": ["Charges from +1 to −1 were calculated, in a supercell of 80 atoms whose images lie 9.9 Å apart. There, at one mean-value k-point, away from Γ, VASP relaxed nine defect structures with PBEsol, and then, with r²SCAN, the best at each charge that the defect held. A relaxation stops, often at its first step in the second functional, once it is predicted to gain under 4 meV more in the first or 8 meV in the second, and that gain is counted. One that runs out of steps may have up to 50 meV left. The size correction (after Kumagai and Oba) uses a static permittivity of 11.9 to 18.6 by axis.", "VASP then ran DD-RSH-CAM on four of the defect's structures and on the perfect cell, with the atoms held. Those are the states that were stable in r²SCAN or might become so, and the hybrid hasn't tested any other charge. The valence-band top is the perfect cell's highest level, moved by r²SCAN's step from its k-point to the true top, and the gap of 5.8 eV is DD-RSH-CAM's by our DFT code. DD-RSH-CAM's share of exact exchange falls from 100% at short range to 25% at long range, which is the inverse of the crystal's electronic permittivity, and is half way between at 0.3 Å.", "Only the nearest neighbours are listed, so longer bonds may be left out.", "The remaining notes are on the crystal's structure and ground state.", "The gap in r²SCAN is typically 20 to 30% too narrow, by our tests."], "caution": "Some of these results are doubtful; see the notes after them.", "values": {"host_band_gap_eV": 5.83, "stable_charges": [1, 0], "further_charges_may_be_stable": true, "transition_levels": [{"charges": "+1/0", "above_valence_band_eV": 5.82, "below_conduction_band_eV": 0.02, "kind": "shallow donor"}]}, "structure": {"cell": {"a": 4.966, "c": 13.852}, "sites": [["Zn", "6c", 0, 0, 0.1326], ["Ge", "6c", 0, 0, 0.3437], ["O", "18f", 0.015, 0.3765, 0.9237]], "relaxed_in": "r²SCAN", "starting_structure": "a calculated one from the Materials Project"}, "ground_state": {"method": "r²SCAN", "program": "our DFT code", "energy_above_hull_meV_per_atom": 16, "magnetic_order": "none"}, "notes_on_the_results": {"notes": ["As the Fermi level rises through the gap, the defect's charge goes from +1 to 0. (+1/0) is shallow: no deeper state of its electron was found, and a hydrogen-like model with a calculated band mass of 0.26 free-electron masses binds it by roughly 0.019 eV. No negative state was found to be stable in the gap (but no starting structure put a second electron into the first one's distortion).", "Counting from the valence-band top, the study from r²SCAN's energies, in HSE06's gap of 4.4 eV, has (+1/0) at 4.28 eV. That puts (+1/0) 0.14 eV below HSE06's conduction-band bottom. That study's energy at a charge of 0 isn't plain r²SCAN's, whose self-interaction tends to spread a carrier. The trapped electron's energy is taken from its orbital, as calculated in the same structure without that carrier. Not all of that study's levels are settled.", "At a charge of +1, it has 6 O at 1.95 to 2.00 Å, where Ge had 6 O at 1.87 to 1.93 Å.", "At a charge of −1, DD-RSH-CAM leaves a force of 0.8 eV/Å, net of any in the perfect cell, on an atom of a localised state that misses being stable by 0.13 eV, so that state might gain up to some tenths of an eV by relaxing.", "A shallow level's depth isn't the hybrid's own, since the model takes its mass and permittivity from the study in r²SCAN. In our tests on nine oxides of Zn, Cd or main-group metals, DD-RSH-CAM's gap was always wider than the measured one, by 0.7 eV on average. So this gap may be too wide, and levels may lie nearer one edge or both than is given.", "The remaining notes are on the crystal's structure and ground state.", "Learned potentials relaxed some other structures of this formula and put them higher, and DFT didn't calculate them, so one may still be lower."]}, "run_times": {"this_property": ["Our DFT code, r²SCAN DFPT permittivity and Born charges with their ground state (10 atoms, 98 k-points, further k-points of its own for the field's response): 6 s on 16 vCPUs (AMD EPYC).", "Our DFT code, RPA@r²SCAN dielectric matrix at one q-point with its ground state (10 atoms, 9 k-points, 885 empty bands, 150 eV screening cutoff): 11 s on 4 vCPUs (AMD EPYC).", "Our DFT code, DD-RSH-CAM single point (10 atoms, 4×4×4 k-mesh): 13 s on 16 vCPUs (AMD EPYC).", "Our DFT code, DD-RSH-CAM's screened stand-in single point with band energies (10 atoms, 4×4×4 k-mesh, bands at 1 k-point): 19 s on 16 vCPUs (AMD EPYC).", "Our DFT code, r²SCAN single point (10 atoms, 98 k-points): 5 s on 4 vCPUs (Intel Xeon 6975P-C).", "Our DFT code, HSE06 single point with band energies (10 atoms, 4×4×4 k-mesh, bands at 1 k-point): 23 s on 16 vCPUs (AMD EPYC).", "Our DFT code, r²SCAN single point with band energies (10 atoms, 6×6×6 k-mesh, bands at 4 k-points): 7 s on 4 vCPUs (Intel Xeon Platinum 8175M).", "Our DFT code, r²SCAN DFPT Γ-point phonons, permittivity and Born charges with their ground state (10 atoms, 98 k-points, further k-points of its own for the field's response): 24 s on 4 vCPUs (AMD EPYC).", "pydefect, finite-size charge corrections, 16 runs: 2 to 4 s each on 4 vCPUs (AMD EPYC), summing to 45 s.", "Its runs, timed or not, include those on the perfect crystal, and the semilocal search for the defect's structures."]}}